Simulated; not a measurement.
{"formula": "SrCoO3", "space_group": "C2/c", "property": "orbital make-up of the electronic states", "method": {"name": "r²SCAN+U (U = 2.3 eV on Co), with Löwdin's projections of the states", "program": "our DFT code", "known_error": "In our tests on eleven compounds of Cr to Ni, VASP's U, which acts on other orbitals than our DFT code's, gave the d states 1 to 9 points more of the valence edge, in one made the lowest empty state another band's, and moved the d states' centre up by up to 0.4 eV and the anion's p down by up to 0.6 in the five where those were compared, while another choice of orbitals often changes a share by 10 to 60% of itself."}, "notes": ["Our DFT code projects the states on free atoms' orbitals, made orthogonal by Löwdin's method, and our own script averages over energy, so counts and shares are approximate.", "A shell's centre is the mean energy of the middle 80% of its filled states, over all its element's atoms, and its marks are the means around their 10% and 90% points. Its count includes its share of the bonds, so a formally empty shell has one too.", "What a shell has below the lowest energy that is counted, as in the 2s bands of N, O and F, is left out, so its count can be short.", "Energies are from the valence-band top, and states are counted down to −12 eV. A shell may have gaps between its marks, so its centre is a mean and needn't be a level. Weight in a distant band can pull a mark far out, and the centre too.", "The U lowers the filled states of the shell that it acts on and raises the empty ones, so these figures depend on its size.", "The shares of the highest filled and the lowest empty state are means over any states that are degenerate with them. Those within 0.3 eV can differ, since a flatter band nearby can outweigh that state.", "The rest of the states lies in shells that aren't named, such as most elements' outer s, or in no orbital, as between the atoms. Most metals' empty p shells aren't projected on, so their neighbours' counts and shares take in part of that weight.", "The empty d shell of Sr is projected on for the shares, and not for the counts.", "The d shell of Sr is wide enough to take in part of the neighbours' states, so its weight in the filled states can be too high.", "The remaining notes are on the crystal's structure and ground state.", "In our tests on oxides, the gap in r²SCAN with a U missed measured ones by 0.5 eV on average, and was about as often too wide as too narrow.", "r²SCAN+U can choose the wrong magnetic order, or give one to a crystal that really has none."], "caution": "The crystal's structure or ground state is in some doubt; see the notes after the results.", "structure": {"cell": {"a": 5.441, "b": 9.309, "c": 4.824, "beta": 98.29}, "sites": [["Sr", "4e", 0, 0.3333, 0.25], ["Co", "4a", 0, 0, 0], ["O", "4e", 0, 0.8463, 0.25], ["O", "8f", 0.2304, 0.0764, 0.3001]], "relaxed_in": "r²SCAN+U (U = 2.3 eV on Co)", "starting_structure": "a calculated one from the Alexandria database"}, "values": {"filled_shells": {"Co 3d": {"electrons_per_atom": 6.9, "centre_eV": -3.31, "lower_mark_eV": -5.6, "upper_mark_eV": -0.6}, "O 2p": {"electrons_per_atom": 5.0, "centre_eV": -2.31, "lower_mark_eV": -4.9, "upper_mark_eV": -0.4}}, "shares_within_0.3_eV_of_the_valence_band_top_percent": {"O 2p": 69, "Co 3d": 27, "Sr 4d": 2, "the rest": 1}, "shares_within_0.3_eV_of_the_conduction_band_bottom_percent": {"Co 3d": 76, "O 2p": 21, "Sr 4d": 2, "the rest": 1}, "shares_of_the_highest_filled_state_percent": {"O 2p": 90, "Co 3d": 8, "Sr 4d": 1, "the rest": 1}, "shares_of_the_lowest_empty_state_percent": {"Co 3d": 74, "O 2p": 23, "Sr 4d": 2, "the rest": 1}}, "ground_state": {"method": "r²SCAN+U", "program": "our DFT code", "energy_above_hull_meV_per_atom": 7, "magnetic_order": "antiferromagnetic"}, "notes_on_the_results": {"notes": ["The remaining notes are on the crystal's structure and ground state.", "The electrons with a U may settle in several states, and this is the lowest that a search found in this cell."]}, "run_times": {"this_property": ["Our DFT code, r²SCAN+U single point with density of states, 2 runs (20 atoms, 90 k-points, 792-point k-mesh for the density of states, spin-polarised): 57 to 63 s each on 16 vCPUs (AMD EPYC).", "Of these, the runs added for the analysis of the shells (methods run: r²SCAN+U) used 15 vCPU-minutes.", "Of these, the runs added for the analysis of the band edges (methods run: r²SCAN+U) used 17 vCPU-minutes.", "A calculation may also rest on runs that weren't added for it."]}}